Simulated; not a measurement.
{"subject": "A step of wet etching: the Si–N bond of Si(NH₂)F₂–N(SiH₃)₂, attacked in water by HO₂⁻, keeping its O–O bond, with 3 further water molecules", "context": "The cluster is a free molecule that stands for one site of silicon nitride, with no lattice to hold it. The etchant is met in the SC-1 clean. Clusters and etchants are crossed systematically, so this needn't be a workable etch, and one step's rate isn't a film's etch rate.", "cluster_smiles": "N[Si:1](F)(F)[N:2]([SiH3])[SiH3]", "etchant_smiles": "[O-:3]O", "numbered_atoms": "1 is the centre, 2 leaves it, and 3 or an atom like it attacks. Protons on N, O, S and halogens are free to move, so the names are of the starting forms.", "total_charge": -1, "method": {"search": "A learned potential (OrbMol-v2), with a correction for the solvent that we fitted to DFT, searched at random for the complexes, intermediates and saddles, with protons passing directly or by way of the other molecules. It kept only paths on which the named etchant breaks the named bond, though a water may bind the centre too, and which leave the cluster's other bonds whole. So an attack by another of the molecules, on another bond or on a capping group may be faster. Most of that search ran on a quicker network that we taught to copy the potential, which then refined the lowest. All structures are closed shells, so no path by way of radicals, or of the solid's own electrons and holes, was searched.", "structures_and_vibrations": "B3LYP-D4 in PySCF, in a C-PCM continuum of water with SMD's radii (but at least 2 Å for metals), then converged the lowest candidates, followed each saddle downhill to both its ends by relaxations in short steps, and gave the vibrations, by differences of its forces. Its basis is def2-SVP on H to F, and def2-TZVP on heavier atoms without the main groups' f functions, with diffuse functions on N, chalcogens and halogens. Every structure, vibration and energy here is from DFT or beyond. ", "energies": "Final energies are single points by PySCF, in the def2-TZVPD basis with density fitting, in SMD's continuum of water at 25 °C, with SMD18's radii for Br and I and at least 2 Å for each metal. Elements past Kr have def2's scalar-relativistic core potentials, and there is no other relativity, no spin–orbit coupling and no counterpoise correction. The second continuum is C-PCM, with 1.2 times the van der Waals radii (1.32 Å for H, and at least 2.4 Å for metals) and no surface tensions. The values in a vacuum are on the same structures. There most ions with two or more negative charges don't bind their last electrons, which only the basis holds in. CCSD(T) is a composite estimate of its basis limit in a vacuum, with ωB97M-V's solvation energy added: Hartree–Fock in quadruple zeta, MP2's correlation extrapolated from triple and quadruple zeta (both by PySCF), and Psi4's DLPNO-CCSD(T) less its local MP2 in triple zeta, with its normal cut-offs, but for a tight one on pairs and looser ones on triples. The bases are jun-cc-pV(n+d)Z for H, B to F and Al to Cl, cc-pwCVnZ for the d block, and aug-cc-pwCVnZ less its highest diffuse shell for the heavier p block, with core potentials from Cu on. The d block's outer cores and the heavier p block's d shells are correlated, and other cores are frozen. On 14 small reactions of ours, the local approximation was 0.014 eV (0.6% of their mean size) from canonical CCSD(T) on average, and at most 0.04 eV (3%), and bound every complex a little too weakly.", "charges_and_bond_orders": "Charges, Wiberg's bond orders (both in intrinsic atomic orbitals) and frontier levels are ωB97M-V's in SMD. Atoms are numbered by their lines in that point's own structure, and angles are in degrees.", "free_energies": "A free energy adds to each method's energy the zero-point and thermal terms of a rigid rotor and harmonic oscillator, with Grimme's free-rotor entropy for soft modes, at 1 mol/L. Each state is the lowest arrangement that was found for it, with no symmetry number or entropy of conformers, so values are for one bond. Changes of conformer and of hydrogen bonds, the moves of protons away from an intermediate's centre or within the reactants' and products' complexes, and a metal's uptake of water are all taken to be fast.", "barriers_and_rates": "The barrier is the largest rise in free energy along the path, from the separate reactants, their complex, or any intermediate that is reached before that rise's top. B3LYP-D4, with estimated thermal terms, judges which minima off the path are so reached. But where such a minimum seemed deep enough to raise the barrier, and its way in lay within about 30 kJ/mol of that top, ωB97M-V at 25 °C settles it for all methods. Every method's barrier is along the path that is lowest by ωB97M-V, which needn't be its own lowest. Rates are Eyring's, with no tunnelling or recrossing. The continuum is that of pure water at 25 °C at every temperature, which is a rough stand-in for a hot or concentrated bath, and its own entropy is counted in the energy. Bringing molecules together costs a gas's entropy here, so a barrier from the separate reactants probably grows too fast with temperature, by roughly 15 kJ/mol in 100 K, and these rates give no reliable activation energy."}, "known_errors": "These calculations missed their check against measurements, in every method. On 31 measured rates of molecules in water, ωB97M-V's barriers are 13 kJ/mol (17%) off on average, which is over a hundredfold in rate. It orders 49 of 53 clearly different pairs of molecules' rates rightly, but its differences are about as far off as the measured ones are large. Against 19 etch rates of Si, Ge and their compounds, each taken as one site's barrier, it's 27 kJ/mol (30%) off, and orders only 16 of 21 clear pairs rightly, so it doesn't predict selectivities. Its 22 activation energies are 30 kJ/mol (51%) too low on average. No molecule tested an oxidation, fluoride's attack on Si, or any bond of Si or Ge but Si–O, and nothing tested HfO₂, ZrO₂, a low-k film or any III–V compound but AlN. For Si–N bonds, ωB97M-V's barriers are 38 kJ/mol (40%) too low on average against six etch rates of silicon nitride, and they wrongly make it faster than silica in dilute HF. In our own tests, three new searches in place of the one, with an earlier and less thorough way of following them up, moved 102 barriers by 4 kJ/mol (6%) on average, 13 of them by over 10, and by at most 26. Converging and vibrating the structures again in a triple-zeta basis on every atom moved 21 smaller cases' barriers by 1.2 kJ/mol (1.4%) on average, and by at most 4. The forces leave out the grid's response. Adding it, on a finer grid, moved 34 structures' free energies by 0.3 kJ/mol on average (0.4% of a typical barrier), and by at most 3.", "separate_reactants": {"about": "The zero of every level is the cluster alone at 1 mol/L, and the etchant together with its waters at 1 mol/L, each in the continuum. The etchant's waters are arranged as in a further search, for forms with fewer hydrogen bonds, whose softer vibrations lower the free energy. ", "cluster": {"centre": "Si2", "centre's_charge": 1.95, "centre's_neighbours": [{"atoms": "Si2–N5", "group": "N(Si)(Si), which leaves", "length_ang": 1.698, "bond_order": 0.79, "charge": -1.35, "hydrogen_bonds_accepted": 0}, {"atoms": "Si2–N1", "group": "NH₂", "length_ang": 1.677, "bond_order": 0.87, "charge": -1.05, "hydrogen_bonds_accepted": 0, "angle_from_the_leaving_atom": 112}, {"atoms": "Si2–F3", "group": "F", "length_ang": 1.615, "bond_order": 0.62, "charge": -0.58, "hydrogen_bonds_accepted": 0, "angle_from_the_leaving_atom": 108}, {"atoms": "Si2–F4", "group": "F", "length_ang": 1.611, "bond_order": 0.63, "charge": -0.58, "hydrogen_bonds_accepted": 0, "angle_from_the_leaving_atom": 113}], "highest_filled_eV": -10.214, "lowest_empty_eV": 0.811}, "etchant_with_its_waters": {"molecules": "HO₂⁻ + 3 H₂O", "highest_filled_eV": -8.871, "imaginary_modes_counted_as_real_per_cm": ["54i"]}}, "mechanism": "associative: the centre takes a new group, and the bond breaks afterwards", "lowest_path_found": [{"point": "the reactants' complex", "molecules": "Si₃H₈N₂F₂ + HO₂⁻ + 3 H₂O", "free_energy_at_25_C_kJ_per_mol": {"ωB97M-V": 37.3, "PBE0-D3(BJ)": 36.6, "r²SCAN-D4": 32.5, "LC-ωPBE-D3(BJ)": 42.5, "ωB97M-V in C-PCM": 40.6}, "energy_without_thermal_terms_by_ωB97M-V_kJ_per_mol": -31.5, "centre": "Si2", "centre's_charge": 1.93, "centre's_neighbours": [{"atoms": "Si2–N5", "group": "N(Si)(Si), which leaves", "length_ang": 1.702, "bond_order": 0.78, "charge": -1.35, "hydrogen_bonds_accepted": 0}, {"atoms": "Si2–N1", "group": "NH₂", "length_ang": 1.664, "bond_order": 0.92, "charge": -1.07, "hydrogen_bonds_accepted": 0, "angle_from_the_leaving_atom": 114}, {"atoms": "Si2–F3", "group": "F", "length_ang": 1.628, "bond_order": 0.59, "charge": -0.57, "hydrogen_bonds_accepted": 1, "angle_from_the_leaving_atom": 105}, {"atoms": "Si2–F4", "group": "F", "length_ang": 1.613, "bond_order": 0.63, "charge": -0.58, "hydrogen_bonds_accepted": 0, "angle_from_the_leaving_atom": 112}]}, {"point": "held point 1", "what": "No lower saddle was found for this part, in which Si2–O8 forms. In its place this is the structure relaxed with Si2–O8 held apart, from which DFT falls to the bonded side when it's let go.", "force_left_on_that_bond_eV_per_ang": 0.02, "free_energy_at_25_C_kJ_per_mol": {"ωB97M-V": 39.3, "PBE0-D3(BJ)": 38.6, "r²SCAN-D4": 35.8, "LC-ωPBE-D3(BJ)": 43.7, "ωB97M-V in C-PCM": 37.3}, "energy_without_thermal_terms_by_ωB97M-V_kJ_per_mol": -26.9, "centre": "Si2", "centre's_charge": 1.94, "centre's_neighbours": [{"atoms": "Si2–N5", "group": "N(Si)(Si), which leaves", "length_ang": 1.701, "bond_order": 0.78, "charge": -1.35, "hydrogen_bonds_accepted": 0}, {"atoms": "Si2–N1", "group": "NH₂", "length_ang": 1.674, "bond_order": 0.88, "charge": -1.06, "hydrogen_bonds_accepted": 0, "angle_from_the_leaving_atom": 112}, {"atoms": "Si2–F3", "group": "F", "length_ang": 1.611, "bond_order": 0.63, "charge": -0.58, "hydrogen_bonds_accepted": 0, "angle_from_the_leaving_atom": 112}, {"atoms": "Si2–F4", "group": "F", "length_ang": 1.62, "bond_order": 0.61, "charge": -0.58, "hydrogen_bonds_accepted": 0, "angle_from_the_leaving_atom": 107}, {"atoms": "Si2–O8", "group": "O(O)", "length_ang": 3.369, "bond_order": 0, "charge": -0.57, "hydrogen_bonds_accepted": 3, "angle_from_the_leaving_atom": 87}], "other_imaginary_modes_counted_as_real_per_cm": ["18i"]}, {"point": "intermediate 1", "what": "an adduct", "molecules": "Si₃H₉N₂O₂F₂⁻ + 3 H₂O", "free_energy_at_25_C_kJ_per_mol": {"ωB97M-V": -19.7, "PBE0-D3(BJ)": -13.4, "r²SCAN-D4": -22.8, "LC-ωPBE-D3(BJ)": -12.1, "ωB97M-V in C-PCM": -26.5}, "energy_without_thermal_terms_by_ωB97M-V_kJ_per_mol": -108.4, "centre": "Si2", "centre's_charge": 1.85, "centre's_neighbours": [{"atoms": "Si2–N5", "group": "N(Si)(Si), which leaves", "length_ang": 1.76, "bond_order": 0.7, "charge": -1.32, "hydrogen_bonds_accepted": 0}, {"atoms": "Si2–N1", "group": "NH₂", "length_ang": 1.751, "bond_order": 0.73, "charge": -1.0, "hydrogen_bonds_accepted": 1, "angle_from_the_leaving_atom": 124}, {"atoms": "Si2–F3", "group": "F", "length_ang": 1.708, "bond_order": 0.48, "charge": -0.63, "hydrogen_bonds_accepted": 0, "angle_from_the_leaving_atom": 92}, {"atoms": "Si2–F4", "group": "F", "length_ang": 1.726, "bond_order": 0.46, "charge": -0.64, "hydrogen_bonds_accepted": 0, "angle_from_the_leaving_atom": 92}, {"atoms": "Si2–O8", "group": "O(O)", "length_ang": 1.736, "bond_order": 0.61, "charge": -0.54, "hydrogen_bonds_accepted": 1, "angle_from_the_leaving_atom": 117}]}, {"point": "saddle 1", "what": "Between the two ends of its descents, H22 moves from O10 to N1 and H27 moves from O12 to O10.", "unstable_mode_per_cm": "716i", "that_mode_mostly_changes": ["O10–H27", "O12–H27"], "free_energy_at_25_C_kJ_per_mol": {"ωB97M-V": 13.7, "PBE0-D3(BJ)": 9.3, "r²SCAN-D4": -3.4, "LC-ωPBE-D3(BJ)": 14.1, "ωB97M-V in C-PCM": 10.2}, "energy_without_thermal_terms_by_ωB97M-V_kJ_per_mol": -62.5, "centre": "Si2", "centre's_charge": 1.89, "centre's_neighbours": [{"atoms": "Si2–N5", "group": "N(Si)(Si), which leaves", "length_ang": 1.74, "bond_order": 0.75, "charge": -1.32, "hydrogen_bonds_accepted": 0}, {"atoms": "Si2–N1", "group": "NH₃", "length_ang": 1.84, "bond_order": 0.56, "charge": -0.82, "hydrogen_bonds_accepted": 0, "angle_from_the_leaving_atom": 120}, {"atoms": "Si2–F3", "group": "F", "length_ang": 1.705, "bond_order": 0.49, "charge": -0.6, "hydrogen_bonds_accepted": 1, "angle_from_the_leaving_atom": 92}, {"atoms": "Si2–F4", "group": "F", "length_ang": 1.706, "bond_order": 0.48, "charge": -0.62, "hydrogen_bonds_accepted": 0, "angle_from_the_leaving_atom": 93}, {"atoms": "Si2–O8", "group": "O(O)", "length_ang": 1.701, "bond_order": 0.69, "charge": -0.56, "hydrogen_bonds_accepted": 0, "angle_from_the_leaving_atom": 124}], "other_changing_bonds": [{"atoms": "N1–H22", "length_ang": 1.106, "bond_order": 0.65}, {"atoms": "O10–H22", "length_ang": 1.528, "bond_order": 0.21}, {"atoms": "O10–H27", "length_ang": 1.266, "bond_order": 0.39}, {"atoms": "O12–H27", "length_ang": 1.165, "bond_order": 0.48}]}, {"point": "intermediate 2", "what": "an adduct", "molecules": "Si₃H₉N₂O₂F₂⁻ + 3 H₂O", "free_energy_at_25_C_kJ_per_mol": {"ωB97M-V": 1.8, "PBE0-D3(BJ)": 5.0, "r²SCAN-D4": -6.8, "LC-ωPBE-D3(BJ)": 5.2, "ωB97M-V in C-PCM": 3.6}, "energy_without_thermal_terms_by_ωB97M-V_kJ_per_mol": -81.2, "centre": "Si2", "centre's_charge": 1.88, "centre's_neighbours": [{"atoms": "Si2–N5", "group": "N(Si)(Si), which leaves", "length_ang": 1.745, "bond_order": 0.75, "charge": -1.31, "hydrogen_bonds_accepted": 0}, {"atoms": "Si2–N1", "group": "NH₃", "length_ang": 1.87, "bond_order": 0.51, "charge": -0.79, "hydrogen_bonds_accepted": 0, "angle_from_the_leaving_atom": 121}, {"atoms": "Si2–F3", "group": "F", "length_ang": 1.711, "bond_order": 0.48, "charge": -0.63, "hydrogen_bonds_accepted": 0, "angle_from_the_leaving_atom": 91}, {"atoms": "Si2–F4", "group": "F", "length_ang": 1.697, "bond_order": 0.49, "charge": -0.62, "hydrogen_bonds_accepted": 0, "angle_from_the_leaving_atom": 91}, {"atoms": "Si2–O9", "group": "O(O)", "length_ang": 1.678, "bond_order": 0.73, "charge": -0.6, "hydrogen_bonds_accepted": 0, "angle_from_the_leaving_atom": 127}]}, {"point": "saddle 2", "what": "Between the two ends of its descents, Si2–O12 forms.", "unstable_mode_per_cm": "24i", "that_mode_mostly_changes": ["Si2–O12"], "free_energy_at_25_C_kJ_per_mol": {"ωB97M-V": 17.1, "PBE0-D3(BJ)": 22.7, "r²SCAN-D4": 9.2, "LC-ωPBE-D3(BJ)": 22.6, "ωB97M-V in C-PCM": 14.2}, "energy_without_thermal_terms_by_ωB97M-V_kJ_per_mol": -71.4, "centre": "Si2", "centre's_charge": 1.86, "centre's_neighbours": [{"atoms": "Si2–N5", "group": "N(Si)(Si), which leaves", "length_ang": 1.773, "bond_order": 0.7, "charge": -1.3, "hydrogen_bonds_accepted": 0}, {"atoms": "Si2–N1", "group": "NH₃", "length_ang": 1.903, "bond_order": 0.5, "charge": -0.77, "hydrogen_bonds_accepted": 0, "angle_from_the_leaving_atom": 158}, {"atoms": "Si2–F3", "group": "F", "length_ang": 1.65, "bond_order": 0.57, "charge": -0.6, "hydrogen_bonds_accepted": 0, "angle_from_the_leaving_atom": 107}, {"atoms": "Si2–F4", "group": "F", "length_ang": 1.689, "bond_order": 0.51, "charge": -0.61, "hydrogen_bonds_accepted": 0, "angle_from_the_leaving_atom": 91}, {"atoms": "Si2–O8", "group": "O(O)", "length_ang": 1.707, "bond_order": 0.65, "charge": -0.58, "hydrogen_bonds_accepted": 0, "angle_from_the_leaving_atom": 87}, {"atoms": "Si2–O12", "group": "OH₂", "length_ang": 2.917, "bond_order": 0.06, "charge": -0.81, "hydrogen_bonds_accepted": 0, "angle_from_the_leaving_atom": 85}], "other_imaginary_modes_counted_as_real_per_cm": ["6i"]}, {"point": "intermediate 3", "what": "an adduct", "molecules": "Si₃H₁₁N₂O₃F₂⁻ + 2 H₂O", "free_energy_at_25_C_kJ_per_mol": {"ωB97M-V": 12.4, "PBE0-D3(BJ)": 17.3, "r²SCAN-D4": 1.5, "LC-ωPBE-D3(BJ)": 14.9, "ωB97M-V in C-PCM": 8.9}, "energy_without_thermal_terms_by_ωB97M-V_kJ_per_mol": -76.4, "centre": "Si2", "centre's_charge": 1.84, "centre's_neighbours": [{"atoms": "Si2–N5", "group": "N(Si)(Si), which leaves", "length_ang": 1.804, "bond_order": 0.62, "charge": -1.33, "hydrogen_bonds_accepted": 0}, {"atoms": "Si2–N1", "group": "NH₃", "length_ang": 1.921, "bond_order": 0.46, "charge": -0.78, "hydrogen_bonds_accepted": 0, "angle_from_the_leaving_atom": 95}, {"atoms": "Si2–F3", "group": "F", "length_ang": 1.692, "bond_order": 0.52, "charge": -0.63, "hydrogen_bonds_accepted": 0, "angle_from_the_leaving_atom": 97}, {"atoms": "Si2–F4", "group": "F", "length_ang": 1.701, "bond_order": 0.5, "charge": -0.63, "hydrogen_bonds_accepted": 0, "angle_from_the_leaving_atom": 94}, {"atoms": "Si2–O8", "group": "O(O)", "length_ang": 1.754, "bond_order": 0.58, "charge": -0.61, "hydrogen_bonds_accepted": 0, "angle_from_the_leaving_atom": 95}, {"atoms": "Si2–O12", "group": "OH₂", "length_ang": 2.031, "bond_order": 0.33, "charge": -0.7, "hydrogen_bonds_accepted": 0, "angle_from_the_leaving_atom": 176}]}, {"point": "saddle 3", "what": "Between the two ends of its descents, H21 moves from O12 to O10 and H24 moves from O10 to O9.", "unstable_mode_per_cm": "827i", "that_mode_mostly_changes": ["O9–H24", "O10–H24"], "free_energy_at_25_C_kJ_per_mol": {"ωB97M-V": 6.0, "PBE0-D3(BJ)": 7.8, "r²SCAN-D4": -10.3, "LC-ωPBE-D3(BJ)": 5.2, "ωB97M-V in C-PCM": 0.6}, "energy_without_thermal_terms_by_ωB97M-V_kJ_per_mol": -72.8, "note": "By ωB97M-V, with the thermal terms, it lies under a neighbouring minimum, and so is no barrier from that side.", "centre": "Si2", "centre's_charge": 1.84, "centre's_neighbours": [{"atoms": "Si2–N5", "group": "N(Si)(Si), which leaves", "length_ang": 1.812, "bond_order": 0.61, "charge": -1.32, "hydrogen_bonds_accepted": 0}, {"atoms": "Si2–N1", "group": "NH₃", "length_ang": 1.935, "bond_order": 0.45, "charge": -0.77, "hydrogen_bonds_accepted": 0, "angle_from_the_leaving_atom": 93}, {"atoms": "Si2–F3", "group": "F", "length_ang": 1.695, "bond_order": 0.52, "charge": -0.64, "hydrogen_bonds_accepted": 0, "angle_from_the_leaving_atom": 96}, {"atoms": "Si2–F4", "group": "F", "length_ang": 1.703, "bond_order": 0.49, "charge": -0.63, "hydrogen_bonds_accepted": 0, "angle_from_the_leaving_atom": 93}, {"atoms": "Si2–O8", "group": "O(O)", "length_ang": 1.77, "bond_order": 0.56, "charge": -0.59, "hydrogen_bonds_accepted": 0, "angle_from_the_leaving_atom": 92}, {"atoms": "Si2–O12", "group": "OH₂", "length_ang": 1.942, "bond_order": 0.39, "charge": -0.72, "hydrogen_bonds_accepted": 0, "angle_from_the_leaving_atom": 176}], "other_changing_bonds": [{"atoms": "O9–H24", "length_ang": 1.222, "bond_order": 0.41}, {"atoms": "O10–H21", "length_ang": 1.43, "bond_order": 0.26}, {"atoms": "O10–H24", "length_ang": 1.197, "bond_order": 0.45}, {"atoms": "O12–H21", "length_ang": 1.065, "bond_order": 0.59}], "other_imaginary_modes_counted_as_real_per_cm": ["17i"]}, {"point": "intermediate 4", "what": "an adduct", "molecules": "Si₃H₁₁N₂O₃F₂⁻ + 2 H₂O", "free_energy_at_25_C_kJ_per_mol": {"ωB97M-V": -47.9, "PBE0-D3(BJ)": -36.5, "r²SCAN-D4": -51.4, "LC-ωPBE-D3(BJ)": -42.7, "ωB97M-V in C-PCM": -48.2}, "energy_without_thermal_terms_by_ωB97M-V_kJ_per_mol": -142.4, "centre": "Si2", "centre's_charge": 1.82, "centre's_neighbours": [{"atoms": "Si2–N5", "group": "N(Si)(Si), which leaves", "length_ang": 1.824, "bond_order": 0.6, "charge": -1.31, "hydrogen_bonds_accepted": 0}, {"atoms": "Si2–N1", "group": "NH₃", "length_ang": 1.979, "bond_order": 0.42, "charge": -0.75, "hydrogen_bonds_accepted": 0, "angle_from_the_leaving_atom": 91}, {"atoms": "Si2–F3", "group": "F", "length_ang": 1.75, "bond_order": 0.45, "charge": -0.61, "hydrogen_bonds_accepted": 1, "angle_from_the_leaving_atom": 90}, {"atoms": "Si2–F4", "group": "F", "length_ang": 1.709, "bond_order": 0.48, "charge": -0.63, "hydrogen_bonds_accepted": 0, "angle_from_the_leaving_atom": 92}, {"atoms": "Si2–O8", "group": "O(O)", "length_ang": 1.806, "bond_order": 0.52, "charge": -0.52, "hydrogen_bonds_accepted": 1, "angle_from_the_leaving_atom": 88}, {"atoms": "Si2–O12", "group": "OH", "length_ang": 1.758, "bond_order": 0.58, "charge": -0.91, "hydrogen_bonds_accepted": 1, "angle_from_the_leaving_atom": 179}]}, {"point": "saddle 4", "what": "Between the two ends of its descents, H22 moves from O10 to N5.", "unstable_mode_per_cm": "546i", "that_mode_mostly_changes": ["O10–H22", "N5–H22"], "free_energy_at_25_C_kJ_per_mol": {"ωB97M-V": -1.5, "PBE0-D3(BJ)": 3.3, "r²SCAN-D4": -16.2, "LC-ωPBE-D3(BJ)": -1.5, "ωB97M-V in C-PCM": 0.1}, "energy_without_thermal_terms_by_ωB97M-V_kJ_per_mol": -83.7, "centre": "Si2", "centre's_charge": 1.84, "centre's_neighbours": [{"atoms": "Si2–N5", "group": "NH(Si)(Si), which leaves", "length_ang": 1.95, "bond_order": 0.47, "charge": -1.16, "hydrogen_bonds_accepted": 0}, {"atoms": "Si2–N1", "group": "NH₃", "length_ang": 1.971, "bond_order": 0.43, "charge": -0.75, "hydrogen_bonds_accepted": 0, "angle_from_the_leaving_atom": 175}, {"atoms": "Si2–F3", "group": "F", "length_ang": 1.716, "bond_order": 0.48, "charge": -0.62, "hydrogen_bonds_accepted": 0, "angle_from_the_leaving_atom": 89}, {"atoms": "Si2–F4", "group": "F", "length_ang": 1.702, "bond_order": 0.49, "charge": -0.63, "hydrogen_bonds_accepted": 0, "angle_from_the_leaving_atom": 90}, {"atoms": "Si2–O8", "group": "O(O)", "length_ang": 1.8, "bond_order": 0.52, "charge": -0.55, "hydrogen_bonds_accepted": 1, "angle_from_the_leaving_atom": 91}, {"atoms": "Si2–O12", "group": "OH", "length_ang": 1.709, "bond_order": 0.63, "charge": -0.96, "hydrogen_bonds_accepted": 0, "angle_from_the_leaving_atom": 95}], "other_changing_bonds": [{"atoms": "N5–H22", "length_ang": 1.185, "bond_order": 0.54}, {"atoms": "O10–H22", "length_ang": 1.372, "bond_order": 0.3}]}, {"point": "intermediate 5", "what": "an adduct", "molecules": "Si₃H₁₁N₂O₃F₂⁻ + 2 H₂O", "free_energy_at_25_C_kJ_per_mol": {"ωB97M-V": -4.8, "PBE0-D3(BJ)": 4.4, "r²SCAN-D4": -14.5, "LC-ωPBE-D3(BJ)": -0.5, "ωB97M-V in C-PCM": -1.3}, "energy_without_thermal_terms_by_ωB97M-V_kJ_per_mol": -101.7, "centre": "Si2", "centre's_charge": 1.85, "centre's_neighbours": [{"atoms": "Si2–N5", "group": "NH(Si)(Si), which leaves", "length_ang": 2.045, "bond_order": 0.39, "charge": -1.09, "hydrogen_bonds_accepted": 0}, {"atoms": "Si2–N1", "group": "NH₃", "length_ang": 1.943, "bond_order": 0.45, "charge": -0.76, "hydrogen_bonds_accepted": 0, "angle_from_the_leaving_atom": 175}, {"atoms": "Si2–F3", "group": "F", "length_ang": 1.715, "bond_order": 0.48, "charge": -0.63, "hydrogen_bonds_accepted": 0, "angle_from_the_leaving_atom": 87}, {"atoms": "Si2–F4", "group": "F", "length_ang": 1.708, "bond_order": 0.49, "charge": -0.64, "hydrogen_bonds_accepted": 0, "angle_from_the_leaving_atom": 87}, {"atoms": "Si2–O8", "group": "O(O)", "length_ang": 1.758, "bond_order": 0.58, "charge": -0.64, "hydrogen_bonds_accepted": 0, "angle_from_the_leaving_atom": 91}, {"atoms": "Si2–O12", "group": "OH", "length_ang": 1.704, "bond_order": 0.64, "charge": -0.98, "hydrogen_bonds_accepted": 0, "angle_from_the_leaving_atom": 92}]}, {"point": "saddle 5", "what": "Between the two ends of its descents, Si2–N5 breaks.", "unstable_mode_per_cm": "90i", "that_mode_mostly_changes": ["Si2–N5"], "free_energy_at_25_C_kJ_per_mol": {"ωB97M-V": 4.5, "PBE0-D3(BJ)": 12.9, "r²SCAN-D4": -2.9, "LC-ωPBE-D3(BJ)": 7.0, "ωB97M-V in C-PCM": 8.7}, "energy_without_thermal_terms_by_ωB97M-V_kJ_per_mol": -80.5, "centre": "Si2", "centre's_charge": 1.88, "centre's_neighbours": [{"atoms": "Si2–N5", "group": "NH(Si)(Si), which leaves", "length_ang": 2.343, "bond_order": 0.22, "charge": -1.15, "hydrogen_bonds_accepted": 0}, {"atoms": "Si2–N1", "group": "NH₃", "length_ang": 1.944, "bond_order": 0.45, "charge": -0.76, "hydrogen_bonds_accepted": 0, "angle_from_the_leaving_atom": 89}, {"atoms": "Si2–F3", "group": "F", "length_ang": 1.692, "bond_order": 0.51, "charge": -0.62, "hydrogen_bonds_accepted": 0, "angle_from_the_leaving_atom": 84}, {"atoms": "Si2–F4", "group": "F", "length_ang": 1.672, "bond_order": 0.54, "charge": -0.63, "hydrogen_bonds_accepted": 0, "angle_from_the_leaving_atom": 177}, {"atoms": "Si2–O9", "group": "O(O)", "length_ang": 1.732, "bond_order": 0.63, "charge": -0.62, "hydrogen_bonds_accepted": 0, "angle_from_the_leaving_atom": 83}, {"atoms": "Si2–O12", "group": "OH", "length_ang": 1.697, "bond_order": 0.65, "charge": -0.95, "hydrogen_bonds_accepted": 0, "angle_from_the_leaving_atom": 84}], "other_imaginary_modes_counted_as_real_per_cm": ["22i"]}, {"point": "the products' complex", "molecules": "SiH₄NO₃F₂⁻ + Si₂H₇N + 2 H₂O", "free_energy_at_25_C_kJ_per_mol": {"ωB97M-V": -62.0, "PBE0-D3(BJ)": -51.2, "r²SCAN-D4": -66.9, "LC-ωPBE-D3(BJ)": -54.4, "ωB97M-V in C-PCM": -61.9}, "energy_without_thermal_terms_by_ωB97M-V_kJ_per_mol": -138.0, "centre": "Si2", "centre's_charge": 1.92, "centre's_neighbours": [{"atoms": "Si2–N5", "group": "NH(Si)(Si), which leaves", "length_ang": 3.804, "bond_order": 0, "charge": -1.19, "hydrogen_bonds_accepted": 0}, {"atoms": "Si2–N1", "group": "NH₃", "length_ang": 1.971, "bond_order": 0.42, "charge": -0.75, "hydrogen_bonds_accepted": 0}, {"atoms": "Si2–F3", "group": "F", "length_ang": 1.686, "bond_order": 0.52, "charge": -0.63, "hydrogen_bonds_accepted": 1}, {"atoms": "Si2–F4", "group": "F", "length_ang": 1.704, "bond_order": 0.52, "charge": -0.65, "hydrogen_bonds_accepted": 0}, {"atoms": "Si2–O8", "group": "O(O)", "length_ang": 1.741, "bond_order": 0.49, "charge": -0.65, "hydrogen_bonds_accepted": 0}, {"atoms": "Si2–O9", "group": "O(O)", "length_ang": 1.755, "bond_order": 0.47, "charge": -0.61, "hydrogen_bonds_accepted": 1}, {"atoms": "Si2–O12", "group": "OH", "length_ang": 1.713, "bond_order": 0.61, "charge": -0.89, "hydrogen_bonds_accepted": 1}], "imaginary_modes_counted_as_real_per_cm": ["13i"]}], "another_path": {"mechanism": "associative: the centre takes a new group, and the bond breaks afterwards", "points": ["the reactants' complex", "held point 1", "intermediate 1", "saddle 1", "intermediate 2", {"point": "saddle 6", "what": "Between the two ends of its descents, Si2–O12 forms and H27 moves from O12 to O9.", "unstable_mode_per_cm": "72i", "that_mode_mostly_changes": ["Si2–O12"], "free_energy_at_25_C_kJ_per_mol": {"ωB97M-V": 24.9, "PBE0-D3(BJ)": 29.7, "r²SCAN-D4": 17.8, "LC-ωPBE-D3(BJ)": 27.7, "ωB97M-V in C-PCM": 24.9}, "energy_without_thermal_terms_by_ωB97M-V_kJ_per_mol": -56.4, "centre": "Si2", "centre's_charge": 1.87, "centre's_neighbours": [{"atoms": "Si2–N5", "group": "N(Si)(Si), which leaves", "length_ang": 1.741, "bond_order": 0.7, "charge": -1.34, "hydrogen_bonds_accepted": 0}, {"atoms": "Si2–N1", "group": "NH₃", "length_ang": 1.913, "bond_order": 0.49, "charge": -0.77, "hydrogen_bonds_accepted": 0, "angle_from_the_leaving_atom": 106}, {"atoms": "Si2–F3", "group": "F", "length_ang": 1.667, "bond_order": 0.57, "charge": -0.61, "hydrogen_bonds_accepted": 0, "angle_from_the_leaving_atom": 108}, {"atoms": "Si2–F4", "group": "F", "length_ang": 1.692, "bond_order": 0.52, "charge": -0.62, "hydrogen_bonds_accepted": 0, "angle_from_the_leaving_atom": 98}, {"atoms": "Si2–O8", "group": "O(O)", "length_ang": 1.73, "bond_order": 0.63, "charge": -0.6, "hydrogen_bonds_accepted": 0, "angle_from_the_leaving_atom": 96}, {"atoms": "Si2–O12", "group": "OH₂", "length_ang": 2.892, "bond_order": 0.07, "charge": -0.83, "hydrogen_bonds_accepted": 0, "angle_from_the_leaving_atom": 173}]}, "intermediate 4", "saddle 4", "intermediate 5", "saddle 5", "the products' complex"]}, "other_minima": [{"point": "intermediate 6", "what": "an adduct", "molecules": "Si₃H₉N₂OF₂⁻ + H₂O₂ + 2 H₂O", "free_energy_at_25_C_kJ_per_mol": {"ωB97M-V": -33.3, "PBE0-D3(BJ)": -28.7, "r²SCAN-D4": -36.5, "LC-ωPBE-D3(BJ)": -27.8, "ωB97M-V in C-PCM": -41.5}, "energy_without_thermal_terms_by_ωB97M-V_kJ_per_mol": -123.3, "centre": "Si2", "centre's_charge": 1.86, "centre's_neighbours": [{"atoms": "Si2–N5", "group": "N(Si)(Si), which leaves", "length_ang": 1.762, "bond_order": 0.7, "charge": -1.32, "hydrogen_bonds_accepted": 0}, {"atoms": "Si2–N1", "group": "NH₂", "length_ang": 1.759, "bond_order": 0.71, "charge": -0.99, "hydrogen_bonds_accepted": 1, "angle_from_the_leaving_atom": 124}, {"atoms": "Si2–F3", "group": "F", "length_ang": 1.744, "bond_order": 0.45, "charge": -0.65, "hydrogen_bonds_accepted": 0, "angle_from_the_leaving_atom": 91}, {"atoms": "Si2–F4", "group": "F", "length_ang": 1.732, "bond_order": 0.46, "charge": -0.64, "hydrogen_bonds_accepted": 0, "angle_from_the_leaving_atom": 91}, {"atoms": "Si2–O12", "group": "OH", "length_ang": 1.688, "bond_order": 0.68, "charge": -0.89, "hydrogen_bonds_accepted": 1, "angle_from_the_leaving_atom": 119}]}], "net_reaction": {"about": "That bond's reaction with the neutral reagent, between separate molecules in the continuum with no explicit water, each at 1 mol/L but for water, which is pure. Against eight measured equilibria, ωB97M-V's net reactions are 28 kJ/mol (109%) too favourable for the four in which HF replaces a borate's OH, and 6 (47%) off on average for the rest.", "smiles": "N[Si](F)(F)N([SiH3])[SiH3] + OO >> N[Si](F)(F)OO + [SiH3]N[SiH3]", "free_energy_at_25_C_kJ_per_mol": {"ωB97M-V": -10.6, "PBE0-D3(BJ)": -7.3, "r²SCAN-D4": -17.9, "LC-ωPBE-D3(BJ)": -2.5, "CCSD(T)": -11.9, "ωB97M-V in C-PCM": -15.1}, "energy_without_thermal_terms_by_ωB97M-V_kJ_per_mol": 0.8}, "other_saddles_or_held_points": {"about": "These are the structures' own B3LYP-D4 energies, with no thermal terms, above the reactants' complex. None is on the paths above.", "list": [{"between": ["intermediate 6", "an adduct"], "is_a_saddle": true, "energy_kJ_per_mol": -59.5, "changing_bonds_ang": ["N–H 1.25", "O–H 1.27"]}, {"between": ["intermediate 4", "an adduct"], "is_a_saddle": true, "energy_kJ_per_mol": -34.9, "changing_bonds_ang": ["Si–O 2.82"]}, {"between": ["the products' complex", "intermediate 4"], "is_a_saddle": true, "energy_kJ_per_mol": -26.4, "changing_bonds_ang": ["Si–N 2.61"]}, {"between": ["the products' complex", "an adduct"], "is_a_saddle": true, "energy_kJ_per_mol": -24.1, "changing_bonds_ang": ["Si–N 2.70"]}, {"between": ["intermediate 4", "an adduct"], "is_a_saddle": true, "energy_kJ_per_mol": -20.8, "changing_bonds_ang": ["O–H 1.28", "O–H 1.76", "O–H 1.15"]}, {"between": ["intermediate 1", "an adduct"], "is_a_saddle": true, "energy_kJ_per_mol": -7.3, "changing_bonds_ang": ["Si–O 2.56"]}, {"between": ["intermediate 3", "an adduct"], "is_a_saddle": true, "energy_kJ_per_mol": -4.6, "changing_bonds_ang": ["N–H 1.29", "O–H 1.21"]}, {"between": ["the reactants' complex", "an adduct"], "is_a_saddle": true, "energy_kJ_per_mol": 7.1, "changing_bonds_ang": ["Si–O 2.74"]}, {"between": ["intermediate 1", "an adduct"], "is_a_saddle": true, "energy_kJ_per_mol": 12.1, "changing_bonds_ang": ["O–H 1.36", "O–H 1.45", "O–H 1.11", "O–H 1.48", "O–H 1.06", "O–H 1.05"]}, {"between": ["intermediate 2", "an adduct"], "is_a_saddle": true, "energy_kJ_per_mol": 24.1, "changing_bonds_ang": ["N–H 1.51", "O–H 1.62", "O–H 1.08", "O–H 1.18", "O–H 1.25"]}]}, "starts_in_the_search": 8639, "doubts": ["Some of these results are doubtful; see the notes after them."], "series": ["Si–N(SiH₃)₂, with NH₂ or F on the centre, in which what changes is the number of F groups on the centre", "Si(NH₂)F₂–N(SiH₃)₂ with each etchant"], "structures_ang": {"the separate cluster": ["N 1.735 1.471 -0.707", "Si 0.326 1.342 0.193", "F 0.452 1.795 1.737", "F -0.692 2.445 -0.391", "N -0.315 -0.230 0.157", "Si -1.493 -0.810 1.329", "Si 0.149 -1.332 -1.137", "H 2.007 2.350 -1.144", "H 2.539 0.867 -0.544", "H -1.907 0.328 2.180", "H -2.674 -1.357 0.619", "H -0.908 -1.881 2.170", "H 1.595 -1.646 -1.083", "H -0.629 -2.575 -0.913", "H -0.184 -0.768 -2.466"], "the reactants' complex": ["N 0.500 -1.399 1.032", "Si -0.783 -0.538 1.648", "F -2.241 -0.908 1.025", "F -0.980 -0.972 3.188", "N -0.651 1.148 1.458", "Si 0.832 1.966 1.929", "Si -1.943 2.110 0.754", "O 1.394 -0.785 -1.586", "O 0.471 0.315 -1.890", "O 0.151 -2.958 -2.275", "O 3.600 0.473 -0.945", "O -1.933 -1.199 -1.938", "H 0.707 -2.345 1.345", "H 0.879 -1.194 0.083", "H 1.597 1.071 2.827", "H 1.661 2.303 0.746", "H 0.494 3.221 2.642", "H -3.146 2.106 1.621", "H -2.314 1.610 -0.588", "H -1.423 3.493 0.637", "H -0.410 -0.124 -1.876", "H 0.333 -3.160 -3.204", "H 0.702 -2.129 -2.061", "H 3.336 1.141 -0.295", "H 2.742 -0.003 -1.187", "H -2.251 -1.276 -1.025", "H -1.325 -1.967 -2.066"], "held point 1": ["N 1.499 -1.935 0.178", "Si 0.554 -1.924 -1.204", "F 1.174 -2.974 -2.258", "F -0.946 -2.498 -0.991", "N 0.415 -0.369 -1.880", "Si 1.529 0.896 -1.373", "Si -0.787 0.027 -3.095", "O -0.470 -0.536 1.691", "O -1.372 -1.616 2.097", "O 0.285 0.883 3.725", "O -0.470 3.101 2.153", "O -1.962 1.281 0.623", "H 2.080 -2.732 0.427", "H 1.054 -1.470 0.985", "H 1.406 1.197 0.069", "H 2.932 0.532 -1.682", "H 1.152 2.101 -2.154", "H -1.440 -1.228 -3.534", "H -1.811 0.946 -2.535", "H -0.146 0.690 -4.254", "H -1.493 -2.114 1.271", "H 1.234 0.726 3.832", "H -0.006 0.264 2.970", "H -1.015 2.578 1.523", "H -0.127 2.413 2.766", "H -1.889 1.234 -0.341", "H -1.380 0.524 0.988"], "intermediate 1": ["N -1.520 -0.598 0.474", "Si -0.034 0.322 0.357", "F 0.863 -1.073 0.764", "F -0.936 1.690 -0.185", "N 0.656 1.235 1.693", "Si 0.315 2.936 1.815", "Si 1.657 0.408 2.849", "O 0.741 0.483 -1.188", "O 1.882 -0.339 -1.510", "O -1.909 -1.810 -1.980", "O -0.928 0.424 -3.421", "O 0.671 -2.619 -2.305", "H -2.374 -0.063 0.622", "H -1.506 -1.402 1.098", "H -1.113 3.239 2.092", "H 0.737 3.706 0.619", "H 1.094 3.476 2.962", "H 0.972 -0.746 3.484", "H 1.984 1.363 3.941", "H 2.951 -0.063 2.293", "H 1.462 -1.200 -1.789", "H -1.833 -1.385 -1.070", "H -2.659 -2.421 -1.935", "H -0.298 0.561 -2.680", "H -1.429 -0.360 -3.117", "H 0.849 -3.340 -1.683", "H -0.295 -2.424 -2.201"], "saddle 1": ["N -1.641 -0.144 0.065", "Si -0.013 0.710 -0.001", "F 0.683 -0.720 0.614", "F -0.817 2.045 -0.695", "N 0.523 1.640 1.369", "Si 0.037 3.314 1.503", "Si 1.531 0.881 2.579", "O 0.811 0.629 -1.487", "O 1.804 -0.394 -1.710", "O -2.007 -1.352 -2.245", "O 0.497 -3.445 -0.154", "O 0.217 -2.265 -2.588", "H -2.423 0.504 0.200", "H -1.694 -0.853 0.802", "H 0.575 4.165 0.413", "H 0.584 3.839 2.780", "H -1.436 3.476 1.558", "H 2.791 0.338 2.015", "H 0.831 -0.198 3.319", "H 1.906 1.922 3.569", "H 1.239 -1.141 -2.105", "H -1.831 -0.669 -0.890", "H -2.633 -2.085 -2.154", "H 0.593 -2.593 0.305", "H 0.410 -3.163 -1.099", "H 0.331 -2.586 -3.493", "H -0.867 -1.856 -2.469"], "intermediate 2": ["N 2.170 -0.928 -0.419", "Si 0.409 -0.579 0.103", "F 0.065 -2.235 -0.151", "F 0.922 1.023 0.326", "N -0.069 -0.701 1.776", "Si -0.770 -2.194 2.359", "Si 0.163 0.673 2.831", "O -0.542 1.049 -1.852", "O -0.586 -0.263 -1.212", "O -2.227 0.762 -3.842", "O -1.959 2.541 -0.216", "O 1.931 0.835 -2.674", "H 2.864 -0.595 0.260", "H 2.366 -1.915 -0.608", "H -1.985 -2.592 1.608", "H -1.185 -1.973 3.768", "H 0.190 -3.325 2.362", "H 1.586 1.068 2.961", "H -0.629 1.862 2.425", "H -0.308 0.285 4.184", "H 2.331 -0.387 -1.299", "H -3.109 0.851 -3.453", "H -1.591 0.863 -3.065", "H -1.524 2.478 0.647", "H -1.390 1.978 -0.830", "H 0.957 0.983 -2.433", "H 1.919 0.436 -3.556"], "saddle 2": ["N 2.185 0.064 -0.461", "Si 0.449 0.799 -0.204", "F 0.480 1.738 -1.561", "F 1.231 1.891 0.820", "N -1.097 1.111 0.606", "Si -1.208 2.410 1.755", "Si -2.462 0.096 0.227", "O -0.233 -0.662 -0.763", "O 0.512 -1.582 -1.615", "O 1.059 -3.157 0.383", "O 0.360 -0.215 -3.871", "O 0.972 -0.963 2.060", "H 2.846 0.721 -0.882", "H 2.590 -0.266 0.418", "H -2.630 2.555 2.162", "H -0.434 2.169 3.000", "H -0.785 3.718 1.193", "H -2.812 0.051 -1.214", "H -2.383 -1.287 0.762", "H -3.642 0.708 0.905", "H 0.939 -1.794 1.526", "H 0.063 -0.827 2.365", "H 0.333 -3.788 0.494", "H 0.836 -2.630 -0.456", "H 0.364 0.684 -3.510", "H 0.420 -0.791 -3.047", "H 2.046 -0.752 -1.090"], "intermediate 3": ["N 1.370 -0.345 1.123", "Si -0.466 0.175 0.904", "F -2.151 0.325 0.881", "F -0.421 0.804 2.483", "N -0.082 1.757 0.129", "Si 0.036 3.175 1.100", "Si 0.079 1.768 -1.590", "O -0.564 -0.706 -0.609", "O 0.472 -1.688 -0.930", "O -0.644 -3.606 0.259", "O 0.360 -1.812 -3.538", "O -0.793 -1.571 1.889", "H 2.004 0.452 1.033", "H 1.576 -0.816 2.006", "H 0.289 4.353 0.226", "H -1.203 3.475 1.868", "H 1.158 3.125 2.079", "H 1.167 0.897 -2.103", "H -1.167 1.451 -2.339", "H 0.447 3.154 -2.002", "H -0.852 -2.400 1.312", "H -1.610 -1.534 2.410", "H -1.466 -3.829 -0.202", "H -0.162 -2.899 -0.336", "H 0.672 -0.954 -3.860", "H 0.412 -1.741 -2.530", "H 1.539 -1.008 0.338"], "saddle 3": ["N 1.405 -0.337 1.122", "Si -0.460 0.141 0.929", "F -2.146 0.313 0.900", "F -0.395 0.794 2.501", "N -0.084 1.733 0.147", "Si -0.094 3.168 1.098", "Si 0.228 1.728 -1.549", "O -0.545 -0.686 -0.634", "O 0.423 -1.730 -0.934", "O -0.622 -3.507 0.312", "O 0.202 -1.888 -3.590", "O -0.751 -1.550 1.837", "H 2.010 0.482 1.036", "H 1.621 -0.795 2.009", "H 0.075 4.351 0.210", "H -1.366 3.377 1.841", "H 1.011 3.233 2.095", "H 1.340 0.830 -1.957", "H -0.947 1.441 -2.416", "H 0.670 3.103 -1.931", "H -0.788 -2.429 1.237", "H -1.550 -1.534 2.386", "H -1.473 -3.732 -0.091", "H -0.095 -2.696 -0.395", "H 0.406 -1.002 -3.921", "H 0.297 -1.816 -2.598", "H 1.627 -0.994 0.357"], "intermediate 4": ["N 2.429 -0.939 0.231", "Si 0.451 -0.926 0.241", "F 0.543 -0.343 -1.407", "F 0.560 -1.558 1.825", "N 0.430 0.793 0.850", "Si 0.225 1.055 2.543", "Si 0.646 2.098 -0.255", "O -1.354 -0.883 0.283", "O -2.030 -2.150 0.005", "O -3.061 0.754 -0.953", "O -1.577 -0.175 -3.181", "O 0.459 -2.572 -0.376", "H 2.798 -1.890 0.317", "H 2.820 -0.545 -0.629", "H -0.977 0.393 3.114", "H 1.396 0.632 3.362", "H 0.057 2.514 2.790", "H 1.918 2.013 -1.023", "H 0.714 3.371 0.515", "H -0.457 2.268 -1.238", "H 0.615 -2.608 -1.330", "H -2.222 0.188 -2.537", "H -2.780 1.673 -0.834", "H -2.394 0.215 -0.445", "H -0.776 -0.283 -2.633", "H 2.813 -0.394 1.008", "H -1.245 -2.704 -0.243"], "saddle 4": ["N -1.094 2.385 0.842", "Si -0.204 0.880 -0.067", "F 1.020 1.037 1.126", "F 0.591 2.031 -1.036", "N 0.833 -0.545 -0.903", "Si 1.303 -0.241 -2.590", "Si 2.172 -1.155 0.098", "O -0.922 -0.273 1.114", "O -2.084 -1.019 0.668", "O -0.824 -2.490 -0.950", "O -1.424 0.395 3.681", "O -1.500 0.782 -1.176", "H -0.501 2.830 1.549", "H -1.364 3.111 0.173", "H 1.635 -1.554 -3.198", "H 0.209 0.372 -3.365", "H 2.519 0.603 -2.646", "H 3.268 -0.170 0.221", "H 1.691 -1.613 1.415", "H 2.723 -2.335 -0.622", "H -1.222 0.155 2.740", "H 0.092 -1.469 -0.949", "H -0.412 -3.278 -0.566", "H -0.754 1.057 3.909", "H -1.949 2.086 1.319", "H -1.637 -1.735 0.058", "H -2.166 0.155 -0.845"], "intermediate 5": ["N -0.808 2.366 1.073", "Si 0.014 0.899 0.100", "F 1.451 1.163 0.997", "F 0.584 2.017 -1.059", "N 1.044 -0.538 -0.928", "Si 1.236 -0.180 -2.675", "Si 2.560 -1.047 -0.114", "O -0.385 -0.260 1.360", "O -1.672 -0.954 1.196", "O -0.779 -2.768 -0.415", "O -3.124 0.883 2.319", "O -1.399 0.624 -0.812", "H -0.176 2.790 1.758", "H -1.119 3.114 0.447", "H 1.558 -1.467 -3.343", "H 0.000 0.362 -3.261", "H 2.382 0.736 -2.844", "H 3.576 0.014 -0.246", "H 2.306 -1.435 1.283", "H 3.048 -2.243 -0.852", "H -3.062 0.773 3.279", "H 0.406 -1.361 -0.853", "H -0.308 -3.437 0.103", "H -2.607 0.101 1.925", "H -1.638 2.029 1.587", "H -1.188 -2.132 0.269", "H -1.900 -0.049 -0.294"], "saddle 5": ["N -2.645 0.036 -0.867", "Si -0.784 -0.442 -1.167", "F -0.714 1.038 -1.984", "F -1.217 -1.285 -2.544", "N -0.182 0.834 0.704", "Si -1.019 0.382 2.193", "Si 0.140 2.524 0.319", "O 1.574 -1.146 -0.128", "O 0.931 -0.609 -1.333", "O 3.615 0.446 0.290", "O 2.459 -3.443 -1.041", "O -0.981 -1.683 -0.026", "H -0.075 -1.931 0.257", "H -2.784 0.923 -0.375", "H -0.373 -0.811 2.776", "H -0.925 1.507 3.161", "H -2.455 0.134 1.943", "H 1.154 2.621 -0.749", "H 0.661 3.227 1.521", "H -1.131 3.177 -0.068", "H -3.119 0.140 -1.769", "H 3.341 1.021 1.019", "H 2.822 -0.160 0.129", "H 2.038 -3.540 -1.907", "H 0.700 0.277 0.677", "H -3.152 -0.681 -0.341", "H 2.122 -2.557 -0.690"], "the products' complex": ["N -0.531 0.931 -0.664", "Si 0.649 -0.167 -1.801", "F -0.293 -1.476 -1.311", "F 1.679 -1.214 -2.663", "N -0.192 -1.388 1.702", "Si 0.968 -0.606 2.714", "Si -1.770 -1.991 2.058", "O 0.947 1.218 -2.813", "O -0.235 0.332 -3.233", "O 2.458 2.450 0.382", "O -2.495 1.786 -3.087", "O 1.766 -0.039 -0.508", "H -0.116 1.846 -0.470", "H -1.439 1.108 -1.104", "H 0.566 -0.839 4.124", "H 2.328 -1.158 2.494", "H 1.036 0.865 2.506", "H -2.061 -1.699 3.483", "H -2.810 -1.343 1.213", "H -1.873 -3.457 1.831", "H 2.565 -0.565 -0.648", "H 0.116 -1.547 0.739", "H 2.115 2.489 1.287", "H 2.222 1.540 0.074", "H -3.218 1.195 -3.342", "H -1.672 1.243 -3.202", "H -0.710 0.486 0.240"], "saddle 6": ["N 1.768 0.450 0.328", "Si 0.212 0.859 -0.707", "F -0.965 1.996 -1.028", "F 1.270 1.810 -1.623", "N 0.022 -0.456 -1.831", "Si 0.405 -0.208 -3.511", "Si -0.517 -1.999 -1.232", "O -0.749 0.166 0.553", "O -0.345 0.401 1.939", "O 0.120 -2.047 2.841", "O -2.653 0.834 3.136", "O 0.483 2.812 1.408", "H 1.467 0.193 1.281", "H 2.273 -0.340 -0.086", "H -0.179 -1.319 -4.302", "H 1.869 -0.190 -3.769", "H -0.168 1.064 -4.014", "H -1.950 -2.036 -0.850", "H -0.330 -2.986 -2.329", "H 0.300 -2.469 -0.086", "H 2.432 1.225 0.399", "H -0.286 3.361 1.200", "H 0.294 -2.573 2.047", "H -0.056 -1.122 2.492", "H -1.778 0.649 2.674", "H -3.044 -0.040 3.281", "H 0.106 1.964 1.791"], "intermediate 6": ["N 0.318 -1.654 -0.539", "Si -0.118 0.049 -0.465", "F 1.571 0.456 -0.629", "F -1.784 -0.378 -0.269", "N -0.507 1.022 -1.882", "Si -2.141 1.022 -2.477", "Si 0.757 1.939 -2.645", "O 0.124 -2.802 2.626", "O 1.262 -2.257 1.926", "O 2.064 0.307 2.693", "O -1.369 -0.606 3.024", "O -0.165 0.777 1.056", "H -0.434 -2.301 -0.768", "H 0.895 -2.070 0.988", "H -2.172 1.839 -3.720", "H -2.631 -0.328 -2.853", "H -3.121 1.640 -1.547", "H 1.816 1.104 -3.268", "H 1.400 2.927 -1.743", "H 0.142 2.724 -3.750", "H 1.137 -1.877 -1.104", "H 2.978 0.403 2.387", "H 1.832 -0.633 2.506", "H -0.992 -0.042 2.295", "H -1.145 -0.140 3.844", "H -0.426 -1.992 2.835", "H 0.713 0.874 1.480"]}, "notes_on_the_results": {"doubts": ["For saddle 2: the surface is so flat that the vibrations don't confirm it as a saddle."]}, "run_times": ["search by a learned potential (OrbMol-v2) plus a model of solvation (27 atoms): 951 s on 32 vCPUs (AMD EPYC).", "convergence of saddles, with the descents to their ends, by B3LYP-D4 in C-PCM water, in PySCF, 17 runs (27 atoms): 331 to 1,187 s each on 8 vCPUs (AMD EPYC, Intel Xeon).", "relaxation of the lowest candidates by B3LYP-D4 in C-PCM water, in PySCF, 9 runs (27 atoms): 75 to 672 s each on 8 vCPUs (AMD EPYC, Intel Xeon).", "vibrations by B3LYP-D4 in C-PCM water, in PySCF, 15 runs (27 atoms): 370 to 1,118 s each on 32 vCPUs (AMD EPYC, Intel Xeon).", "def2-TZVPD single points in PySCF, in four functionals in SMD water, and in ωB97M-V also in C-PCM and a vacuum, 26 runs (4 to 27 atoms): 22 to 1,639 s each on 4 vCPUs (AMD EPYC, Intel Xeon).", "search by a learned potential (OrbMol-v2) plus a model of solvation, 2 runs (12 to 15 atoms): 185 to 329 s each on 16 vCPUs (AMD EPYC).", "relaxation of the lowest candidates by B3LYP-D4 in C-PCM water, in PySCF, 5 runs (4 to 15 atoms): 19 to 172 s each on 4 vCPUs (AMD EPYC, Intel Xeon).", "vibrations by B3LYP-D4 in C-PCM water, in PySCF (15 atoms): 190 s on 16 vCPUs (AMD EPYC).", "vibrations by B3LYP-D4 in C-PCM water, in PySCF, 4 runs (4 to 12 atoms): 13 to 170 s each on 4 vCPUs (AMD EPYC).", "search by a learned potential (OrbMol-v2) plus a model of solvation, 3 runs (4 to 10 atoms): 60 to 401 s each on 4 vCPUs (AMD EPYC)."]}